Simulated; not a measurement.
{"material": "amorphous Si₀.₇Sr₀.₃O₁.₇ on GaN", "family": "amorphous insulators on GaN and silicon carbide", "design": {"channel": "GaN", "host": "Si", "guest": "Sr", "share": 0.3, "nitrogen": 0}, "what": "one periodic stack of amorphous Si₀.₇Sr₀.₃O₁.₇ and GaN(0001), with two interfaces", "formula": "Ga120Sr13H18N120O82Si30", "method": "Quenched from the melt with the learned potential PET-MAD, and partly relaxed in r²SCAN with the channel's inner planes held. The barriers use this stack's line-up, HSE06 edges for the channel, and dielectric-dependent PBE0 edges for the vibrating glass. The channel is two mirrored halves, whose backs are capped with hydrogen and face each other across a gap.", "check_against_measurements": {"summary": "Barriers for holes were compared with 18 photoemission values from three groups, mostly of simple oxides on GaN. A change of insulator within one group's values was 0.63 eV off, against 1.03 eV for predicting no change, but among the metal oxides alone it was hardly better than predicting no change. Barriers for electrons failed the same check (1.6 eV off, no better than no change), and oxynitrides, the interface's own dipole and the other properties are unchecked.", "properties": {"barrier for holes": {"bar": "missed, with an error in a change of 0.63 eV, where 0.5 was allowed and predicting no change gives 1.03", "least_change_taken_as_resolved": "0.65 eV"}}, "failed": {"barrier for electrons": "an error in a change of 1.63 eV, against a bar of 0.50 and 1.60 for predicting no change"}}, "known_limit": "Against 12 measured cases on GaN and SiC, ten of this method's conduction edges were within about 0.8 eV, as often high as low. MgO's was about 3 eV too low, and that of an oxide of Al and Ti 1.5 eV too high. So a change in the barrier for electrons between insulators was no better than predicting none.", "caveats": ["By our own rule, a cell is partly crystallised if its cations' strongest Bragg peak is over half a perfect crystal's. Glassy ones have 0.15 to 0.4 of it, and some lie between.", "The hybrid's gaps of these glasses can miss those of real films by about 2 eV either way. Silica's is 9.9 eV against a measured 8.9 (Afanas'ev and Stesmans, 2000), and MgO's barriers on GaN are 2.3 eV for holes and 0.1 for electrons, against a measured 1.2 and 2.8 (Supardan and colleagues, 2019)."], "against_photoemission": "This very pair wasn't compared. In the check's SiO₂ on GaN, the barrier for holes is within 0.1 eV of the median of 2 series of measurements (whose values span 1.2 eV). This design may miss by another amount.", "quench_ps": 13.8, "partly_crystallised": false, "strongest_bragg_peak_of_the_cations": 0.144, "barriers_ev": {"electrons": 2.941, "holes": 1.828}, "r2scan_gap_at_one_k_point_ev": 2.198, "largest_force_left_ev_angstrom": 0.124, "structure_from_learned_potential": {"lattice_angstrom": [[9.567, 5.524, 0.0], [-9.567, 5.524, 0.0], [0.0, 0.0, 48.502]], "sites_fractional": [["Ga", 0.9991, 0.4963, 0.5742], ["Ga", 0.1612, 0.8249, 0.5803], ["Ga", 0.0008, 0.9979, 0.5785], ["Ga", 0.165, 0.3292, 0.5795], ["Ga", 0.3343, 0.6739, 0.5781], ["Ga", 0.3369, 0.1632, 0.5815], ["Ga", 0.5006, 0.5037, 0.5801], ["Ga", 0.6666, 0.833, 0.5787], ["Ga", 0.5041, 0.0016, 0.5783], ["Ga", 0.6656, 0.3333, 0.5765], ["Ga", 0.8337, 0.6661, 0.5748], ["Ga", 0.8347, 0.1656, 0.5775], ["N", 0.1653, 0.6654, 0.5643], ["N", 0.3308, 0.9944, 0.5669], ["N", 0.1716, 0.165, 0.5665], ["N", 0.3311, 0.5012, 0.5672], ["N", 0.5038, 0.8364, 0.5646], ["N", 0.4963, 0.334, 0.5664], ["N", 0.6653, 0.6665, 0.565], ["N", 0.8335, 0.9966, 0.565], ["N", 0.67, 0.1687, 0.5645], ["N", 0.832, 0.4982, 0.5625], ["N", 0.0031, 0.8348, 0.5652], ["N", 0.0021, 0.3299, 0.5642], ["Ga", 0.1671, 0.6676, 0.5245], ["Ga", 0.3327, 0.9993, 0.526], ["Ga", 0.168, 0.1666, 0.5258], ["Ga", 0.3327, 0.5, 0.5259], ["Ga", 0.5009, 0.8342, 0.5248], ["Ga", 0.4987, 0.3333, 0.5256], ["Ga", 0.6657, 0.6666, 0.5248], ["Ga", 0.8332, 0.999, 0.525], ["Ga", 0.6674, 0.1669, 0.5246], ["Ga", 0.8328, 0.4994, 0.5234], ["Ga", 0.0016, 0.8344, 0.5248], ["Ga", 0.0005, 0.3322, 0.5244], ["N", 0.0, 0.5, 0.5117], ["N", 0.1667, 0.8333, 0.5117], ["N", 0.0, 0.0, 0.5117], ["N", 0.1667, 0.3333, 0.5117], ["N", 0.3333, 0.6667, 0.5117], ["N", 0.3333, 0.1667, 0.5117], ["N", 0.5, 0.5, 0.5117], ["N", 0.6667, 0.8333, 0.5117], ["N", 0.5, 0.0, 0.5117], ["N", 0.6667, 0.3333, 0.5117], ["N", 0.8333, 0.6667, 0.5117], ["N", 0.8333, 0.1667, 0.5117], ["Ga", 0.0, 0.5, 0.4714], ["Ga", 0.1667, 0.8333, 0.4714], ["Ga", 0.0, 0.0, 0.4714], ["Ga", 0.1667, 0.3333, 0.4714], ["Ga", 0.3333, 0.6667, 0.4714], ["Ga", 0.3333, 0.1667, 0.4714], ["Ga", 0.5, 0.5, 0.4714], ["Ga", 0.6667, 0.8333, 0.4714], ["Ga", 0.5, 0.0, 0.4714], ["Ga", 0.6667, 0.3333, 0.4714], ["Ga", 0.8333, 0.6667, 0.4714], ["Ga", 0.8333, 0.1667, 0.4714], ["N", 0.1667, 0.6667, 0.4582], ["N", 0.3333, 1.0, 0.4582], ["N", 0.1667, 0.1667, 0.4582], ["N", 0.3333, 0.5, 0.4582], ["N", 0.5, 0.8333, 0.4582], ["N", 0.5, 0.3333, 0.4582], ["N", 0.6667, 0.6667, 0.4582], ["N", 0.8333, 1.0, 0.4582], ["N", 0.6667, 0.1667, 0.4582], ["N", 0.8333, 0.5, 0.4582], ["N", 0.0, 0.8333, 0.4582], ["N", 1.0, 0.3333, 0.4582], ["Ga", 0.1667, 0.6667, 0.4178], ["Ga", 0.3333, 1.0, 0.4178], ["Ga", 0.1667, 0.1667, 0.4178], ["Ga", 0.3333, 0.5, 0.4178], ["Ga", 0.5, 0.8333, 0.4178], ["Ga", 0.5, 0.3333, 0.4178], ["Ga", 0.6667, 0.6667, 0.4178], ["Ga", 0.8333, 1.0, 0.4178], ["Ga", 0.6667, 0.1667, 0.4178], ["Ga", 0.8333, 0.5, 0.4178], ["Ga", 0.0, 0.8333, 0.4178], ["Ga", 1.0, 0.3333, 0.4178], ["N", 0.0, 0.5, 0.4046], ["N", 0.1667, 0.8333, 0.4046], ["N", 0.0, 0.0, 0.4046], ["N", 0.1667, 0.3333, 0.4046], ["N", 0.3333, 0.6667, 0.4046], ["N", 0.3333, 0.1667, 0.4046], ["N", 0.5, 0.5, 0.4046], ["N", 0.6667, 0.8333, 0.4046], ["N", 0.5, 0.0, 0.4046], ["N", 0.6667, 0.3333, 0.4046], ["N", 0.8333, 0.6667, 0.4046], ["N", 0.8333, 0.1667, 0.4046], ["Ga", 0.0, 0.5, 0.3643], ["Ga", 0.1667, 0.8333, 0.3643], ["Ga", 0.0, 0.0, 0.3643], ["Ga", 0.1667, 0.3333, 0.3643], ["Ga", 0.3333, 0.6667, 0.3643], ["Ga", 0.3333, 0.1667, 0.3643], ["Ga", 0.5, 0.5, 0.3643], ["Ga", 0.6667, 0.8333, 0.3643], ["Ga", 0.5, 0.0, 0.3643], ["Ga", 0.6667, 0.3333, 0.3643], ["Ga", 0.8333, 0.6667, 0.3643], ["Ga", 0.8333, 0.1667, 0.3643], ["N", 0.1667, 0.6667, 0.3511], ["N", 0.3333, 1.0, 0.3511], ["N", 0.1667, 0.1667, 0.3511], ["N", 0.3333, 0.5, 0.3511], ["N", 0.5, 0.8333, 0.3511], ["N", 0.5, 0.3333, 0.3511], ["N", 0.6667, 0.6667, 0.3511], ["N", 0.8333, 1.0, 0.3511], ["N", 0.6667, 0.1667, 0.3511], ["N", 0.8333, 0.5, 0.3511], ["N", 0.0, 0.8333, 0.3511], ["N", 1.0, 0.3333, 0.3511], ["H", 0.3333, 1.0, 0.3301], ["H", 0.1667, 0.1667, 0.3301], ["H", 0.3333, 0.5, 0.3301], ["H", 0.5, 0.8333, 0.3301], ["H", 0.6667, 0.6667, 0.3301], ["H", 0.6667, 0.1667, 0.3301], ["H", 0.8333, 0.5, 0.3301], ["H", 0.0, 0.8333, 0.3301], ["H", 1.0, 0.3333, 0.3301], ["Ga", 0.9971, 0.5019, 0.9986], ["Ga", 0.1652, 0.8304, 0.0062], ["Ga", 0.9972, 0.9972, 0.9986], ["Ga", 0.164, 0.3279, 0.0018], ["Ga", 0.3292, 0.657, 0.0014], ["Ga", 0.3363, 0.1694, 0.9955], ["Ga", 0.4941, 0.4972, 0.9993], ["Ga", 0.6654, 0.8335, 0.9991], ["Ga", 0.4934, 0.9835, 0.9964], ["Ga", 0.6683, 0.3296, 1.0], ["Ga", 0.8298, 0.6627, 0.0002], ["Ga", 0.8285, 0.1633, 0.0054], ["N", 0.1645, 0.6642, 0.0143], ["N", 0.3346, 0.9999, 0.0108], ["N", 0.1667, 0.1588, 0.0121], ["N", 0.3295, 0.4925, 0.0159], ["N", 0.496, 0.8256, 0.0136], ["N", 0.5012, 0.3309, 0.0118], ["N", 0.6645, 0.6663, 0.0122], ["N", 0.8341, 0.9992, 0.0138], ["N", 0.6565, 0.154, 0.0128], ["N", 0.8309, 0.4975, 0.014], ["N", 0.9983, 0.832, 0.0133], ["N", 0.9951, 0.3332, 0.0126], ["Ga", 0.1667, 0.665, 0.0543], ["Ga", 0.3359, 0.0026, 0.0528], ["Ga", 0.1675, 0.1651, 0.0526], ["Ga", 0.3338, 0.4995, 0.0545], ["Ga", 0.4997, 0.8326, 0.0532], ["Ga", 0.4999, 0.3333, 0.0524], ["Ga", 0.6655, 0.6663, 0.0528], ["Ga", 0.8334, 0.9986, 0.054], ["Ga", 0.6638, 0.1648, 0.0536], ["Ga", 0.8332, 0.4998, 0.0535], ["Ga", 0.9984, 0.8332, 0.0539], ["Ga", 0.0007, 0.3349, 0.0537], ["N", 0.0, 0.5, 0.0667], ["N", 0.1667, 0.8333, 0.0667], ["N", 0.0, 0.0, 0.0667], ["N", 0.1667, 0.3333, 0.0667], ["N", 0.3333, 0.6667, 0.0667], ["N", 0.3333, 0.1667, 0.0667], ["N", 0.5, 0.5, 0.0667], ["N", 0.6667, 0.8333, 0.0667], ["N", 0.5, 0.0, 0.0667], ["N", 0.6667, 0.3333, 0.0667], ["N", 0.8333, 0.6667, 0.0667], ["N", 0.8333, 0.1667, 0.0667], ["Ga", 0.0, 0.5, 0.1071], ["Ga", 0.1667, 0.8333, 0.1071], ["Ga", 0.0, 0.0, 0.1071], ["Ga", 0.1667, 0.3333, 0.1071], ["Ga", 0.3333, 0.6667, 0.1071], ["Ga", 0.3333, 0.1667, 0.1071], ["Ga", 0.5, 0.5, 0.1071], ["Ga", 0.6667, 0.8333, 0.1071], ["Ga", 0.5, 0.0, 0.1071], ["Ga", 0.6667, 0.3333, 0.1071], ["Ga", 0.8333, 0.6667, 0.1071], ["Ga", 0.8333, 0.1667, 0.1071], ["N", 0.1667, 0.6667, 0.1203], ["N", 0.3333, 1.0, 0.1203], ["N", 0.1667, 0.1667, 0.1203], ["N", 0.3333, 0.5, 0.1203], ["N", 0.5, 0.8333, 0.1203], ["N", 0.5, 0.3333, 0.1203], ["N", 0.6667, 0.6667, 0.1203], ["N", 0.8333, 1.0, 0.1203], ["N", 0.6667, 0.1667, 0.1203], ["N", 0.8333, 0.5, 0.1203], ["N", 0.0, 0.8333, 0.1203], ["N", 1.0, 0.3333, 0.1203], ["Ga", 0.1667, 0.6667, 0.1606], ["Ga", 0.3333, 1.0, 0.1606], ["Ga", 0.1667, 0.1667, 0.1606], ["Ga", 0.3333, 0.5, 0.1606], ["Ga", 0.5, 0.8333, 0.1606], ["Ga", 0.5, 0.3333, 0.1606], ["Ga", 0.6667, 0.6667, 0.1606], ["Ga", 0.8333, 1.0, 0.1606], ["Ga", 0.6667, 0.1667, 0.1606], ["Ga", 0.8333, 0.5, 0.1606], ["Ga", 0.0, 0.8333, 0.1606], ["Ga", 1.0, 0.3333, 0.1606], ["N", 0.0, 0.5, 0.1738], ["N", 0.1667, 0.8333, 0.1738], ["N", 0.0, 0.0, 0.1738], ["N", 0.1667, 0.3333, 0.1738], ["N", 0.3333, 0.6667, 0.1738], ["N", 0.3333, 0.1667, 0.1738], ["N", 0.5, 0.5, 0.1738], ["N", 0.6667, 0.8333, 0.1738], ["N", 0.5, 0.0, 0.1738], ["N", 0.6667, 0.3333, 0.1738], ["N", 0.8333, 0.6667, 0.1738], ["N", 0.8333, 0.1667, 0.1738], ["Ga", 0.0, 0.5, 0.2142], ["Ga", 0.1667, 0.8333, 0.2142], ["Ga", 0.0, 0.0, 0.2142], ["Ga", 0.1667, 0.3333, 0.2142], ["Ga", 0.3333, 0.6667, 0.2142], ["Ga", 0.3333, 0.1667, 0.2142], ["Ga", 0.5, 0.5, 0.2142], ["Ga", 0.6667, 0.8333, 0.2142], ["Ga", 0.5, 0.0, 0.2142], ["Ga", 0.6667, 0.3333, 0.2142], ["Ga", 0.8333, 0.6667, 0.2142], ["Ga", 0.8333, 0.1667, 0.2142], ["N", 0.1667, 0.6667, 0.2274], ["N", 0.3333, 1.0, 0.2274], ["N", 0.1667, 0.1667, 0.2274], ["N", 0.3333, 0.5, 0.2274], ["N", 0.5, 0.8333, 0.2274], ["N", 0.5, 0.3333, 0.2274], ["N", 0.6667, 0.6667, 0.2274], ["N", 0.8333, 1.0, 0.2274], ["N", 0.6667, 0.1667, 0.2274], ["N", 0.8333, 0.5, 0.2274], ["N", 0.0, 0.8333, 0.2274], ["N", 1.0, 0.3333, 0.2274], ["H", 0.3333, 1.0, 0.2484], ["H", 0.1667, 0.1667, 0.2484], ["H", 0.3333, 0.5, 0.2484], ["H", 0.5, 0.8333, 0.2484], ["H", 0.6667, 0.6667, 0.2484], ["H", 0.6667, 0.1667, 0.2484], ["H", 0.8333, 0.5, 0.2484], ["H", 0.0, 0.8333, 0.2484], ["H", 1.0, 0.3333, 0.2484], ["Si", 0.3008, 0.4724, 0.9542], ["Si", 0.2086, 0.9034, 0.8492], ["O", 0.9204, 0.9255, 0.7377], ["O", 0.4668, 0.6846, 0.6577], ["O", 0.5028, 0.5417, 0.8906], ["O", 0.6882, 0.3745, 0.6138], ["O", 0.0398, 0.1892, 0.8162], ["O", 0.7971, 0.2331, 0.7461], ["O", 0.4999, 0.722, 0.928], ["O", 0.5654, 0.7787, 0.8117], ["Si", 0.9208, 0.2281, 0.9035], ["Si", 0.5578, 0.8744, 0.9427], ["O", 0.8231, 0.1029, 0.8803], ["O", 0.1136, 0.6026, 0.8568], ["O", 0.9062, 0.3908, 0.6935], ["O", 0.6951, 0.4409, 0.6986], ["O", 0.0434, 0.3315, 0.8842], ["O", 0.2941, 0.6073, 0.9659], ["O", 0.9655, 0.1462, 0.6606], ["Si", 0.4194, 0.6197, 0.8066], ["O", 0.9682, 0.4817, 0.6117], ["Si", 0.6861, 0.8088, 0.8361], ["O", 0.3656, 0.2595, 0.9031], ["O", 0.6418, 0.8517, 0.8655], ["O", 0.8682, 0.5322, 0.838], ["O", 0.3724, 0.1603, 0.6194], ["Si", 0.8405, 0.5042, 0.6215], ["O", 0.1476, 0.1826, 0.7441], ["O", 0.0785, 0.5746, 0.8057], ["Sr", 0.6802, 0.0098, 0.6509], ["Si", 0.7284, 0.3288, 0.9331], ["O", 0.6963, 0.6781, 0.656], ["O", 0.8512, 0.6496, 0.6119], ["O", 0.1754, 0.9492, 0.745], ["O", 0.9596, 0.9641, 0.9622], ["O", 0.3256, 0.8497, 0.8491], ["Si", 0.4504, 0.0896, 0.636], ["O", 0.31, 0.0041, 0.9174], ["O", 0.6478, 0.8199, 0.617], ["O", 0.5853, 0.3869, 0.8654], ["Sr", 0.6147, 0.0382, 0.7852], ["O", 0.6116, 0.9837, 0.6982], ["O", 0.3422, 0.7365, 0.6133], ["O", 0.8561, 0.149, 0.6147], ["O", 0.1809, 0.7358, 0.7613], ["Sr", 0.1316, 0.1623, 0.8755], ["O", 0.0085, 0.5507, 0.9627], ["O", 0.2483, 0.059, 0.8437], ["Si", 0.3356, 0.6342, 0.679], ["O", 0.8211, 0.0028, 0.7781], ["O", 0.5697, 0.2396, 0.9223], ["O", 0.9966, 0.0054, 0.6171], ["Si", 0.2634, 0.7818, 0.6352], ["O", 0.3292, 0.6115, 0.8336], ["O", 0.3477, 0.6748, 0.8852], ["Sr", 0.6866, 0.524, 0.805], ["O", 0.169, 0.328, 0.9649], ["Sr", 0.0507, 0.4133, 0.6528], ["Si", 0.8591, 0.3543, 0.7694], ["Si", 0.7164, 0.947, 0.8925], ["O", 0.7284, 0.3155, 0.9659], ["O", 0.8526, 0.5167, 0.6544], ["Si", 0.0285, 0.6311, 0.8321], ["O", 0.9555, 0.6653, 0.697], ["O", 0.5424, 0.0518, 0.6148], ["O", 0.1288, 0.2905, 0.6171], ["Si", 0.1468, 0.8956, 0.9113], ["O", 0.1376, 0.7897, 0.6189], ["O", 0.0438, 0.4502, 0.7614], ["Sr", 0.9459, 0.7982, 0.6537], ["Sr", 0.0454, 0.3034, 0.7201], ["O", 0.4259, 0.9294, 0.738], ["O", 0.8367, 0.9449, 0.8275], ["O", 0.8089, 0.8902, 0.9098], ["O", 0.3603, 0.1754, 0.9582], ["O", 0.5454, 0.1828, 0.6612], ["Si", 0.9333, 0.6175, 0.9454], ["Si", 0.9422, 0.9917, 0.9309], ["O", 0.814, 0.4982, 0.924], ["Sr", 0.9499, 0.3313, 0.8396], ["Si", 0.7712, 0.867, 0.7566], ["Si", 0.5185, 0.8706, 0.7205], ["O", 0.6288, 0.8597, 0.7429], ["O", 0.5047, 0.5358, 0.618], ["Si", 0.4479, 0.3796, 0.8772], ["O", 0.0711, 0.9898, 0.9143], ["O", 0.2864, 0.4714, 0.9209], ["Si", 0.9408, 0.0395, 0.8028], ["O", 0.0548, 0.7505, 0.9279], ["O", 0.9679, 0.1475, 0.9254], ["Sr", 0.2871, 0.2363, 0.8099], ["O", 0.8129, 0.4711, 0.7675], ["O", 0.8232, 0.2744, 0.9189], ["O", 0.3722, 0.0029, 0.784], ["O", 0.3479, 0.9344, 0.6499], ["Si", 0.411, 0.6034, 0.9053], ["O", 0.8444, 0.6682, 0.9631], ["O", 0.466, 0.9273, 0.9599], ["O", 0.0479, 0.9985, 0.7862], ["Si", 0.2853, 0.6881, 0.8566], ["Si", 0.9925, 0.1439, 0.6282], ["Sr", 0.5597, 0.4086, 0.6563], ["Si", 0.0803, 0.0249, 0.7523], ["Si", 0.5814, 0.6802, 0.6365], ["O", 0.4488, 0.4953, 0.8014], ["Si", 0.4016, 0.172, 0.9265], ["O", 0.2404, 0.4724, 0.6857], ["O", 0.0853, 0.7954, 0.8277], ["O", 0.1267, 0.8499, 0.8792], ["Sr", 0.6359, 0.2085, 0.7102], ["Sr", 0.7698, 0.6004, 0.88], ["O", 0.6803, 0.8918, 0.9635], ["Si", 0.8551, 0.5044, 0.6888], ["O", 0.3183, 0.6219, 0.781], ["O", 0.4015, 0.7227, 0.7075], ["O", 0.4496, 0.4838, 0.9631], ["O", 0.8104, 0.2712, 0.7986], ["Si", 0.1609, 0.595, 0.7771], ["O", 0.7088, 0.6811, 0.8399], ["O", 0.2259, 0.6738, 0.6616], ["O", 0.7469, 0.7241, 0.7689], ["Si", 0.2912, 0.9089, 0.7584], ["O", 0.6214, 0.971, 0.9147], ["O", 0.3263, 0.3434, 0.8553], ["Sr", 0.928, 0.6897, 0.7443]]}, "structure_after_r2scan": {"lattice_angstrom": [[9.567, 5.524, 0.0], [-9.567, 5.524, 0.0], [0.0, 0.0, 48.502]], "sites_fractional": [["Ga", 0.0, 0.4972, 0.5745], ["Ga", 0.1623, 0.8267, 0.5804], ["Ga", 0.0014, 0.0002, 0.5786], ["Ga", 0.1657, 0.331, 0.5796], ["Ga", 0.3347, 0.6753, 0.5782], ["Ga", 0.338, 0.1646, 0.5815], ["Ga", 0.5007, 0.5052, 0.5803], ["Ga", 0.6675, 0.8342, 0.5787], ["Ga", 0.505, 0.0033, 0.578], ["Ga", 0.6671, 0.3357, 0.577], ["Ga", 0.8347, 0.6677, 0.575], ["Ga", 0.8347, 0.1667, 0.5774], ["N", 0.1658, 0.6669, 0.5644], ["N", 0.3317, 0.996, 0.5668], ["N", 0.1726, 0.1669, 0.5666], ["N", 0.3317, 0.5027, 0.5672], ["N", 0.5044, 0.8374, 0.5647], ["N", 0.4976, 0.3357, 0.5666], ["N", 0.6661, 0.6675, 0.5651], ["N", 0.834, 0.9979, 0.5649], ["N", 0.6707, 0.171, 0.5645], ["N", 0.8333, 0.4999, 0.5627], ["N", 0.004, 0.8368, 0.5653], ["N", 0.0025, 0.331, 0.5642], ["Ga", 0.1671, 0.6677, 0.5246], ["Ga", 0.3327, 0.9995, 0.526], ["Ga", 0.1682, 0.1669, 0.5259], ["Ga", 0.3327, 0.5001, 0.5259], ["Ga", 0.501, 0.8343, 0.5249], ["Ga", 0.4989, 0.3336, 0.5257], ["Ga", 0.6657, 0.6667, 0.5249], ["Ga", 0.8332, 0.9992, 0.525], ["Ga", 0.6676, 0.1674, 0.5246], ["Ga", 0.8329, 0.4995, 0.5236], ["Ga", 0.0018, 0.8348, 0.525], ["Ga", 0.0006, 0.3324, 0.5244], ["N", 0.0, 0.5, 0.5117], ["N", 0.1667, 0.8333, 0.5117], ["N", 0.0, 0.0, 0.5117], ["N", 0.1667, 0.3333, 0.5117], ["N", 0.3333, 0.6667, 0.5117], ["N", 0.3333, 0.1667, 0.5117], ["N", 0.5, 0.5, 0.5117], ["N", 0.6667, 0.8333, 0.5117], ["N", 0.5, 0.0, 0.5117], ["N", 0.6667, 0.3333, 0.5117], ["N", 0.8333, 0.6667, 0.5117], ["N", 0.8333, 0.1667, 0.5117], ["Ga", 0.0, 0.5, 0.4714], ["Ga", 0.1667, 0.8333, 0.4714], ["Ga", 0.0, 0.0, 0.4714], ["Ga", 0.1667, 0.3333, 0.4714], ["Ga", 0.3333, 0.6667, 0.4714], ["Ga", 0.3333, 0.1667, 0.4714], ["Ga", 0.5, 0.5, 0.4714], ["Ga", 0.6667, 0.8333, 0.4714], ["Ga", 0.5, 0.0, 0.4714], ["Ga", 0.6667, 0.3333, 0.4714], ["Ga", 0.8333, 0.6667, 0.4714], ["Ga", 0.8333, 0.1667, 0.4714], ["N", 0.1667, 0.6667, 0.4582], ["N", 0.3333, 1.0, 0.4582], ["N", 0.1667, 0.1667, 0.4582], ["N", 0.3333, 0.5, 0.4582], ["N", 0.5, 0.8333, 0.4582], ["N", 0.5, 0.3333, 0.4582], ["N", 0.6667, 0.6667, 0.4582], ["N", 0.8333, 1.0, 0.4582], ["N", 0.6667, 0.1667, 0.4582], ["N", 0.8333, 0.5, 0.4582], ["N", 0.0, 0.8333, 0.4582], ["N", 1.0, 0.3333, 0.4582], ["Ga", 0.1667, 0.6667, 0.4178], ["Ga", 0.3333, 1.0, 0.4178], ["Ga", 0.1667, 0.1667, 0.4178], ["Ga", 0.3333, 0.5, 0.4178], ["Ga", 0.5, 0.8333, 0.4178], ["Ga", 0.5, 0.3333, 0.4178], ["Ga", 0.6667, 0.6667, 0.4178], ["Ga", 0.8333, 1.0, 0.4178], ["Ga", 0.6667, 0.1667, 0.4178], ["Ga", 0.8333, 0.5, 0.4178], ["Ga", 0.0, 0.8333, 0.4178], ["Ga", 1.0, 0.3333, 0.4178], ["N", 0.0, 0.5, 0.4046], ["N", 0.1667, 0.8333, 0.4046], ["N", 0.0, 0.0, 0.4046], ["N", 0.1667, 0.3333, 0.4046], ["N", 0.3333, 0.6667, 0.4046], ["N", 0.3333, 0.1667, 0.4046], ["N", 0.5, 0.5, 0.4046], ["N", 0.6667, 0.8333, 0.4046], ["N", 0.5, 0.0, 0.4046], ["N", 0.6667, 0.3333, 0.4046], ["N", 0.8333, 0.6667, 0.4046], ["N", 0.8333, 0.1667, 0.4046], ["Ga", 0.0, 0.5, 0.3643], ["Ga", 0.1667, 0.8333, 0.3643], ["Ga", 0.0, 0.0, 0.3643], ["Ga", 0.1667, 0.3333, 0.3643], ["Ga", 0.3333, 0.6667, 0.3643], ["Ga", 0.3333, 0.1667, 0.3643], ["Ga", 0.5, 0.5, 0.3643], ["Ga", 0.6667, 0.8333, 0.3643], ["Ga", 0.5, 0.0, 0.3643], ["Ga", 0.6667, 0.3333, 0.3643], ["Ga", 0.8333, 0.6667, 0.3643], ["Ga", 0.8333, 0.1667, 0.3643], ["N", 0.1667, 0.6667, 0.3511], ["N", 0.3333, 1.0, 0.3511], ["N", 0.1667, 0.1667, 0.3511], ["N", 0.3333, 0.5, 0.3511], ["N", 0.5, 0.8333, 0.3511], ["N", 0.5, 0.3333, 0.3511], ["N", 0.6667, 0.6667, 0.3511], ["N", 0.8333, 1.0, 0.3511], ["N", 0.6667, 0.1667, 0.3511], ["N", 0.8333, 0.5, 0.3511], ["N", 0.0, 0.8333, 0.3511], ["N", 1.0, 0.3333, 0.3511], ["H", 0.3333, 1.0, 0.3301], ["H", 0.1667, 0.1667, 0.3301], ["H", 0.3333, 0.5, 0.3301], ["H", 0.5, 0.8333, 0.3301], ["H", 0.6667, 0.6667, 0.3301], ["H", 0.6667, 0.1667, 0.3301], ["H", 0.8333, 0.5, 0.3301], ["H", 0.0, 0.8333, 0.3301], ["H", 1.0, 0.3333, 0.3301], ["Ga", 0.998, 0.5058, 0.9985], ["Ga", 0.1657, 0.8319, 0.0059], ["Ga", 0.9983, 0.9999, 0.9991], ["Ga", 0.1648, 0.3309, 0.0015], ["Ga", 0.3302, 0.6602, 0.0018], ["Ga", 0.337, 0.1722, 0.9956], ["Ga", 0.4948, 0.4997, 0.9992], ["Ga", 0.6665, 0.8372, 0.9992], ["Ga", 0.4941, 0.9868, 0.9967], ["Ga", 0.6697, 0.3323, 0.9999], ["Ga", 0.8303, 0.6658, 0.0002], ["Ga", 0.829, 0.1647, 0.0049], ["N", 0.1653, 0.6662, 0.0145], ["N", 0.3348, 0.0023, 0.0109], ["N", 0.168, 0.1625, 0.0122], ["N", 0.3304, 0.4949, 0.0159], ["N", 0.4972, 0.8288, 0.0138], ["N", 0.5023, 0.3337, 0.0117], ["N", 0.6648, 0.6689, 0.0121], ["N", 0.8352, 0.0014, 0.0141], ["N", 0.6578, 0.1571, 0.0127], ["N", 0.8318, 0.5005, 0.014], ["N", 0.9992, 0.8343, 0.0134], ["N", 0.9955, 0.3358, 0.0124], ["Ga", 0.1666, 0.6653, 0.0543], ["Ga", 0.3358, 0.0028, 0.0528], ["Ga", 0.1677, 0.1658, 0.0526], ["Ga", 0.3338, 0.4996, 0.0544], ["Ga", 0.4999, 0.833, 0.0533], ["Ga", 0.5, 0.3338, 0.0523], ["Ga", 0.6655, 0.6666, 0.0527], ["Ga", 0.8335, 0.999, 0.0541], ["Ga", 0.6639, 0.1651, 0.0534], ["Ga", 0.8333, 0.5002, 0.0534], ["Ga", 0.9986, 0.8334, 0.0539], ["Ga", 0.0007, 0.3353, 0.0535], ["N", 0.0, 0.5, 0.0667], ["N", 0.1667, 0.8333, 0.0667], ["N", 0.0, 0.0, 0.0667], ["N", 0.1667, 0.3333, 0.0667], ["N", 0.3333, 0.6667, 0.0667], ["N", 0.3333, 0.1667, 0.0667], ["N", 0.5, 0.5, 0.0667], ["N", 0.6667, 0.8333, 0.0667], ["N", 0.5, 0.0, 0.0667], ["N", 0.6667, 0.3333, 0.0667], ["N", 0.8333, 0.6667, 0.0667], ["N", 0.8333, 0.1667, 0.0667], ["Ga", 0.0, 0.5, 0.1071], ["Ga", 0.1667, 0.8333, 0.1071], ["Ga", 0.0, 0.0, 0.1071], ["Ga", 0.1667, 0.3333, 0.1071], ["Ga", 0.3333, 0.6667, 0.1071], ["Ga", 0.3333, 0.1667, 0.1071], ["Ga", 0.5, 0.5, 0.1071], ["Ga", 0.6667, 0.8333, 0.1071], ["Ga", 0.5, 0.0, 0.1071], ["Ga", 0.6667, 0.3333, 0.1071], ["Ga", 0.8333, 0.6667, 0.1071], ["Ga", 0.8333, 0.1667, 0.1071], ["N", 0.1667, 0.6667, 0.1203], ["N", 0.3333, 1.0, 0.1203], ["N", 0.1667, 0.1667, 0.1203], ["N", 0.3333, 0.5, 0.1203], ["N", 0.5, 0.8333, 0.1203], ["N", 0.5, 0.3333, 0.1203], ["N", 0.6667, 0.6667, 0.1203], ["N", 0.8333, 1.0, 0.1203], ["N", 0.6667, 0.1667, 0.1203], ["N", 0.8333, 0.5, 0.1203], ["N", 0.0, 0.8333, 0.1203], ["N", 1.0, 0.3333, 0.1203], ["Ga", 0.1667, 0.6667, 0.1606], ["Ga", 0.3333, 1.0, 0.1606], ["Ga", 0.1667, 0.1667, 0.1606], ["Ga", 0.3333, 0.5, 0.1606], ["Ga", 0.5, 0.8333, 0.1606], ["Ga", 0.5, 0.3333, 0.1606], ["Ga", 0.6667, 0.6667, 0.1606], ["Ga", 0.8333, 1.0, 0.1606], ["Ga", 0.6667, 0.1667, 0.1606], ["Ga", 0.8333, 0.5, 0.1606], ["Ga", 0.0, 0.8333, 0.1606], ["Ga", 1.0, 0.3333, 0.1606], ["N", 0.0, 0.5, 0.1738], ["N", 0.1667, 0.8333, 0.1738], ["N", 0.0, 0.0, 0.1738], ["N", 0.1667, 0.3333, 0.1738], ["N", 0.3333, 0.6667, 0.1738], ["N", 0.3333, 0.1667, 0.1738], ["N", 0.5, 0.5, 0.1738], ["N", 0.6667, 0.8333, 0.1738], ["N", 0.5, 0.0, 0.1738], ["N", 0.6667, 0.3333, 0.1738], ["N", 0.8333, 0.6667, 0.1738], ["N", 0.8333, 0.1667, 0.1738], ["Ga", 0.0, 0.5, 0.2142], ["Ga", 0.1667, 0.8333, 0.2142], ["Ga", 0.0, 0.0, 0.2142], ["Ga", 0.1667, 0.3333, 0.2142], ["Ga", 0.3333, 0.6667, 0.2142], ["Ga", 0.3333, 0.1667, 0.2142], ["Ga", 0.5, 0.5, 0.2142], ["Ga", 0.6667, 0.8333, 0.2142], ["Ga", 0.5, 0.0, 0.2142], ["Ga", 0.6667, 0.3333, 0.2142], ["Ga", 0.8333, 0.6667, 0.2142], ["Ga", 0.8333, 0.1667, 0.2142], ["N", 0.1667, 0.6667, 0.2274], ["N", 0.3333, 1.0, 0.2274], ["N", 0.1667, 0.1667, 0.2274], ["N", 0.3333, 0.5, 0.2274], ["N", 0.5, 0.8333, 0.2274], ["N", 0.5, 0.3333, 0.2274], ["N", 0.6667, 0.6667, 0.2274], ["N", 0.8333, 1.0, 0.2274], ["N", 0.6667, 0.1667, 0.2274], ["N", 0.8333, 0.5, 0.2274], ["N", 0.0, 0.8333, 0.2274], ["N", 1.0, 0.3333, 0.2274], ["H", 0.3333, 1.0, 0.2484], ["H", 0.1667, 0.1667, 0.2484], ["H", 0.3333, 0.5, 0.2484], ["H", 0.5, 0.8333, 0.2484], ["H", 0.6667, 0.6667, 0.2484], ["H", 0.6667, 0.1667, 0.2484], ["H", 0.8333, 0.5, 0.2484], ["H", 0.0, 0.8333, 0.2484], ["H", 1.0, 0.3333, 0.2484], ["Si", 0.3039, 0.4818, 0.9542], ["Si", 0.2182, 0.9241, 0.8493], ["O", 0.9291, 0.9472, 0.7388], ["O", 0.4721, 0.6935, 0.6582], ["O", 0.5027, 0.5525, 0.8905], ["O", 0.6919, 0.3795, 0.6143], ["O", 0.0477, 0.2038, 0.8171], ["O", 0.8142, 0.2517, 0.7468], ["O", 0.5069, 0.7326, 0.9285], ["O", 0.577, 0.7998, 0.8124], ["Si", 0.9241, 0.2403, 0.9037], ["Si", 0.5621, 0.8848, 0.943], ["O", 0.83, 0.1129, 0.8808], ["O", 0.1229, 0.6237, 0.8577], ["O", 0.917, 0.4093, 0.6951], ["O", 0.699, 0.4491, 0.698], ["O", 0.0479, 0.3436, 0.8847], ["O", 0.2984, 0.6166, 0.9662], ["O", 0.965, 0.1516, 0.6606], ["Si", 0.4301, 0.6425, 0.8075], ["O", 0.9715, 0.4849, 0.6121], ["Si", 0.6952, 0.8243, 0.8369], ["O", 0.3638, 0.2695, 0.9029], ["O", 0.6476, 0.8629, 0.8663], ["O", 0.8768, 0.5514, 0.8387], ["O", 0.3749, 0.1626, 0.6195], ["Si", 0.8448, 0.509, 0.6219], ["O", 0.1596, 0.2017, 0.7467], ["O", 0.0876, 0.5939, 0.8066], ["Sr", 0.6797, 0.0117, 0.651], ["Si", 0.7309, 0.341, 0.933], ["O", 0.6968, 0.6778, 0.656], ["O", 0.855, 0.6537, 0.612], ["O", 0.1817, 0.9651, 0.7456], ["O", 0.9652, 0.9755, 0.9626], ["O", 0.3353, 0.8709, 0.8503], ["Si", 0.4551, 0.0933, 0.6359], ["O", 0.3148, 0.0168, 0.9179], ["O", 0.6508, 0.8221, 0.617], ["O", 0.576, 0.3953, 0.8637], ["Sr", 0.6247, 0.0578, 0.7863], ["O", 0.619, 0.9944, 0.6985], ["O", 0.3417, 0.7352, 0.6137], ["O", 0.8549, 0.1512, 0.6146], ["O", 0.1881, 0.7538, 0.7619], ["Sr", 0.1239, 0.1641, 0.8736], ["O", 0.0141, 0.5679, 0.9632], ["O", 0.2606, 0.0797, 0.8433], ["Si", 0.3417, 0.6437, 0.6797], ["O", 0.8268, 0.0163, 0.7799], ["O", 0.5718, 0.2582, 0.9221], ["O", 0.9973, 0.0108, 0.6173], ["Si", 0.2669, 0.786, 0.6354], ["O", 0.3402, 0.6341, 0.8346], ["O", 0.3541, 0.6938, 0.8863], ["Sr", 0.695, 0.5415, 0.8047], ["O", 0.1718, 0.3373, 0.9647], ["Sr", 0.0536, 0.4193, 0.6539], ["Si", 0.8727, 0.3733, 0.7701], ["Si", 0.7227, 0.9584, 0.8932], ["O", 0.7321, 0.3239, 0.9657], ["O", 0.8616, 0.5241, 0.6546], ["Si", 0.0371, 0.6512, 0.8329], ["O", 0.9558, 0.6801, 0.6969], ["O", 0.5447, 0.0539, 0.6144], ["O", 0.1288, 0.2954, 0.6173], ["Si", 0.1511, 0.9119, 0.9113], ["O", 0.1421, 0.7958, 0.6191], ["O", 0.0568, 0.4688, 0.7628], ["Sr", 0.948, 0.8059, 0.6532], ["Sr", 0.0589, 0.3231, 0.7225], ["O", 0.4305, 0.9416, 0.7378], ["O", 0.8486, 0.9595, 0.8293], ["O", 0.8156, 0.9027, 0.9105], ["O", 0.3616, 0.187, 0.9583], ["O", 0.5523, 0.1868, 0.6608], ["Si", 0.9372, 0.631, 0.9453], ["Si", 0.9481, 0.0065, 0.9315], ["O", 0.8192, 0.5103, 0.924], ["Sr", 0.9684, 0.3555, 0.8395], ["Si", 0.7787, 0.8847, 0.7575], ["Si", 0.5247, 0.8831, 0.721], ["O", 0.6359, 0.8769, 0.744], ["O", 0.5031, 0.5383, 0.6182], ["Si", 0.4419, 0.3899, 0.8769], ["O", 0.0788, 0.0087, 0.915], ["O", 0.2891, 0.485, 0.921], ["Si", 0.9484, 0.053, 0.804], ["O", 0.057, 0.7653, 0.9275], ["O", 0.9666, 0.1599, 0.9267], ["Sr", 0.2976, 0.2604, 0.8105], ["O", 0.8251, 0.4888, 0.7675], ["O", 0.8228, 0.2853, 0.9179], ["O", 0.3833, 0.0214, 0.7837], ["O", 0.3542, 0.9388, 0.6499], ["Si", 0.4146, 0.6167, 0.9057], ["O", 0.8456, 0.6777, 0.9632], ["O", 0.4685, 0.9357, 0.9601], ["O", 0.0537, 0.0109, 0.7873], ["Si", 0.2946, 0.7094, 0.8576], ["Si", 0.9919, 0.149, 0.6282], ["Sr", 0.5593, 0.4093, 0.6565], ["Si", 0.0887, 0.0422, 0.7537], ["Si", 0.5828, 0.6828, 0.6367], ["O", 0.4574, 0.5168, 0.8022], ["Si", 0.4028, 0.1857, 0.9264], ["O", 0.2464, 0.4821, 0.6867], ["O", 0.0954, 0.8152, 0.8279], ["O", 0.1324, 0.8728, 0.879], ["Sr", 0.654, 0.223, 0.7103], ["Sr", 0.7652, 0.6024, 0.8796], ["O", 0.684, 0.9039, 0.9643], ["Si", 0.8606, 0.5179, 0.6891], ["O", 0.3298, 0.6466, 0.7821], ["O", 0.4094, 0.7338, 0.708], ["O", 0.4524, 0.4923, 0.963], ["O", 0.8233, 0.2904, 0.7992], ["Si", 0.1712, 0.6158, 0.7782], ["O", 0.715, 0.6947, 0.8402], ["O", 0.2307, 0.6815, 0.6625], ["O", 0.756, 0.7413, 0.7692], ["Si", 0.2998, 0.9261, 0.7585], ["O", 0.6268, 0.9821, 0.9152], ["O", 0.3172, 0.3572, 0.856], ["Sr", 0.9368, 0.709, 0.7445]]}, "definitions": "The barrier for holes is the channel's valence edge less the insulator's, and that for electrons is the insulator's conduction edge less the channel's. By our own rule, the glass's valence edge passes over one filled level for every 20 anions, which in oxides usually puts it 0.2 to 0.7 eV under the highest, and with nitrogen can put it further. Its conduction edge passes over up to as many empty levels that are spread over fewer than ten atoms.", "run_times": ["r²SCAN and HSE06 on the channel's crystal (4 atoms): 11 s on 16 vCPUs (Intel Xeon).", "melt, quench and vibrations of the glass with PET-MAD, 6 runs (108 atoms): 1,005 to 2,732 s each on 4 vCPUs (AMD EPYC, Intel Xeon).", "r²SCAN relaxation of the glass in the DFT code, 6 runs (108 atoms): 101 to 425 s each on 16 vCPUs (AMD EPYC, Intel Xeon).", "levels of the glass in the DFT code, once with HSE06 and twice with dielectric-dependent PBE0, 6 runs (108 atoms): 180 to 678 s each on 16 vCPUs (AMD EPYC, Intel Xeon).", "melt and quench of the insulator on the channel with PET-MAD, 10 runs (293 atoms): 996 to 2,122 s each on 16 vCPUs (AMD EPYC, Intel Xeon).", "r²SCAN relaxation of the stack in the DFT code, 10 runs (383 atoms): 360 to 861 s each on 16 vCPUs (AMD EPYC, Intel Xeon)."]}